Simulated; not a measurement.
{"formula": "Fr2(OH)Cl", "space_group": "P2_1/m", "property": "spin–orbit splittings at the band edges", "method": {"name": "r²SCAN with spin–orbit coupling", "program": "dft", "known_error": "In our tests on 11 semiconductors with no atom heavier than tellurium, r²SCAN's split-off energies were typically 5% under the measured ones (in Carrier and Wei, arXiv:cond-mat/0403409), while its gaps are usually too narrow, and its spin splittings have had only one test against measurement (Sakano et al., arXiv:1205.3005)."}, "notes": ["The bands, and so the gap, were made self-consistent with spin–orbit coupling, with no atom moved.", "The crystal has an inversion, which with time reversal keeps every level twofold, so no band's spins are split.", "Coordinates of k are in the reciprocal axes of the conventional cell.", "The remaining notes are on the crystal's structure and ground state.", "Nearly all the compounds of Fr from which the hull is built are copies of like elements' compounds, so a missing competing phase is likelier than usual.", "The gap in r²SCAN+rVV10 is typically 20 to 30% too narrow, by our tests."], "structure": {"cell": {"a": 6.946, "b": 4.741, "c": 9.3, "beta": 108.63}, "sites": [["Fr", "2e", 0.2121, 0.25, 0.3946], ["Fr", "2e", 0.2315, 0.25, 0.9564], ["O", "2e", 0.7936, 0.25, 0.8262], ["H", "2e", 0.647, 0.25, 0.7866], ["Cl", "2e", 0.6723, 0.25, 0.3028]], "relaxed_in": "r²SCAN+rVV10", "starting_structure": "a guess, made by putting other elements into another crystal's structure, with its cell estimated from like compounds, by learned potentials and a fit to DFT's volumes"}, "values": {"r²SCAN_gap_without_the_coupling_eV": 3.65, "r²SCAN_gap_with_the_coupling_eV": 3.58, "valence_top_at": "near k = (0.39, 0.5, 0)", "conduction_bottom_at": "Γ", "valence_spin_splitting_meV": 0, "valence_spin_splitting_coefficient_α_eV_Å": 0, "conduction_spin_splitting_meV": 0, "conduction_spin_splitting_coefficient_α_eV_Å": 0}, "ground_state": {"method": "r²SCAN+rVV10", "program": "dft", "energy_above_hull_meV_per_atom": 22, "magnetic_order": "none"}, "notes_on_the_results": {"notes": ["Without the coupling, neither edge is a threefold level that lies clear of the other bands, so no split-off energy is given."]}, "run_times": {"this_property": ["r²SCAN single point, 2 runs (10 atoms): 13 s (36 k-points) and 33 s (140 k-points) on 4 vCPUs (Intel Xeon).", "r²SCAN single point with band energies (10 atoms, 36 k-points, bands at 97 k-points): 11 s on 16 vCPUs (Intel Xeon).", "r²SCAN single point with band energies, 2 runs (10 atoms, 36 k-points): 20 s (bands at 21 k-points) and 23 s (bands at 15 k-points) on 4 vCPUs (Intel Xeon).", "r²SCAN+SOC single point with band energies (10 atoms, 36 k-points, with a search for the band edges over many further k-points): 4.8 min on 16 vCPUs (Intel Xeon).", "Together these used 85 vCPU-minutes."]}}